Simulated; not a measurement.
{"formula": "BaMoOF4", "space_group": "Pbcm", "property": "refractive index and optical absorption", "method": {"name": "r²SCAN+U by independent particles, moved to HSE06's gap, without excitons, local fields, phonons or spin–orbit coupling", "program": "dft", "known_error": "We have no test on magnets, and in our tests on 54 other crystals with direct gaps over 1.2 eV, it missed the refractive index measured below the gap by 3% on average."}, "notes": ["Those differ slightly, which adds to the error of any difference between the runs, and can by itself fail a check.", "In a magnet one shift for all transitions is crude, and those within an ion's own shell, which colour many such crystals, are missing.", "The onsets share the error of HSE06's gap. In our one test on a magnet of a 4d or 5d metal HSE06's gap was about 2 eV wider than the measured one, and in 44 magnetic insulators of 3d metals it missed by 0.7 eV on average.", "The remaining notes are on the crystal's structure and ground state.", "The gap in r²SCAN+U may be too narrow, but a U on Mo or W can also open a gap in a crystal that is really a metal.", "r²SCAN+U can choose the wrong magnetic order, or give one to a crystal that really has none."], "caution": "The crystal's structure or ground state is in some doubt; see the notes after the results.", "structure": {"cell": {"a": 5.198, "b": 14.048, "c": 5.72}, "sites": [["Ba", "4d", 0.2401, 0.0917, 0.25], ["Mo", "4d", 0.1889, 0.8246, 0.25], ["O", "4c", 0.9493, 0.25, 0], ["F", "4d", 0.1135, 0.4181, 0.25], ["F", "4d", 0.4817, 0.2509, 0.25], ["F", "8e", 0.3329, 0.5796, 0.5173]], "relaxed_in": "r²SCAN+U (U = 2.7 eV on Mo)", "starting_structure": "a guess, made by putting other elements into another crystal's structure, and relaxing or resizing it with learned potentials"}, "values": {"refractive_index_at_long_wavelengths": 1.92, "electronic_permittivity": 3.69, "refractive_index_at_589_nm": 1.86, "refractive_index_at_589_nm_by_polarisation": {"along a": 1.69, "along b": 2.34, "along c": 1.93}, "birefringence_at_long_wavelengths": 0.523, "birefringence_at_589_nm": 0.643, "abbe_number": null, "onset_of_direct_absorption_at_1_per_μm_eV": 1.8, "onset_above_band_gap_eV": 0.25, "onset_of_direct_absorption_at_10_per_μm_eV": 1.84, "direct_absorption_at_589_nm_per_μm": 13, "efficiency_of_an_ideal_solar_cell_0.5_μm_thick_by_direct_absorption_percent": 21.6}, "ground_state": {"method": "r²SCAN+U", "program": "dft", "energy_above_hull_meV_per_atom": 0, "magnetic_order": "ferromagnetic", "kind_of_order_is_decided_in_this_method": false}, "notes_on_the_results": {"notes": ["Every transition is moved up by 0.32 eV, which makes the least direct gap 1.55 eV, as in HSE06. That is also its band gap.", "The transition across r²SCAN+U's least direct gap, at Γ, is forbidden or nearly so: its Kane energy 2|p|²/m is under 0.01 eV. No transition at that point up to 3.0 eV higher has a mean Kane energy of 1 eV.", "Some polarisation reaches 1 per μm at 1.80 eV, and each has done so by 4.72 eV. But they don't all reach it at once until 5.02 eV. By axis, it is first reached at 4.72 eV along a, 2.09 eV along b and 1.80 eV along c.", "Up to 9 eV, the mean ε₂, smoothed by 0.1 eV, has peaks of 3.4 at 1.9 eV, 0.82 at 3.0 eV, 1.8 at 5.7 eV and 1.4 at 7.3 eV.", "Light of 589 nm lies above the direct gap, so the index there is the real part of a complex one, which we haven't tested and which can change fast with the wavelength. The mean index doesn't rise from 656 nm to 486, where it is 2.40 and 1.49, so it has no Abbe number.", "Sunlight (AM1.5G) offers 27.2 mA/cm² above the band gap of 1.55 eV, of which a film 500 nm thick on a mirror, with no reflection at its front, absorbs 18.9. With only the radiative loss of a perfect absorber with that gap, a film's efficiency would be 21.6%.", "The remaining notes are on the crystal's structure and ground state.", "The magnetic order is undecided, since the lowest states are too close to rank with confidence."]}, "run_times": {"this_property": ["HSE06 single point with band energies (28 atoms, 18 k-points, bands at 6 k-points, spin-polarised): 80 s on 16 vCPUs (AMD EPYC).", "PBEsol+U single point, 2 runs (28 atoms, 9 k-points, spin-polarised): 13 to 15 s each on 4 vCPUs (AMD EPYC).", "PBEsol+U search for the lowest filling of the orbitals (28 atoms, 9 k-points, spin-polarised, light settings): 3.5 min on 4 vCPUs (AMD EPYC).", "HSE06 single point with band energies (28 atoms, 18 k-points, bands at 6 k-points, spin-polarised): 8.0 min on 16 vCPUs (AMD EPYC).", "r²SCAN+U single point with independent-particle optics, 2 runs (28 atoms, 100 k-points, spin-polarised): 61 s (1 k-point for the optics, 77 empty bands) and 23 min (128 empty bands, k·p interpolation between the k-points) on 16 vCPUs (AMD EPYC).", "Together these used 9.2 vCPU-hours."]}}